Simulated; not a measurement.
{"formula": "Ca3Zr3WN8", "space_group": "R-3m", "property": "band gap", "method": {"name": "HSE06, without phonons or spin–orbit coupling, but for the values that name the coupling", "program": "dft", "known_error": "In our tests on 150 semiconductors to which it gave 1 to 4 eV, HSE06 missed the measured gap by 0.3 eV on average, and was up to about 1 eV too narrow in ionic ones."}, "notes": ["The change that spin–orbit coupling makes to the gap is from HSE06 made self-consistent with it.", "In our tests on 16 gaps under 4 eV, HSE06 with the coupling was 0.2 eV narrower than measured on average, and it can be 1 eV narrower in an ionic crystal."], "values": {"band_gap_eV": 1.33, "gap_type": "direct", "valence_top_at": "Γ", "conduction_bottom_at": "Γ", "least_direct_gap_eV": 1.33, "band_gap_with_spin_orbit_eV": 1.28, "least_direct_gap_with_spin_orbit_eV": 1.28}, "structure": {"cell": {"a": 6.464, "c": 16.846}, "sites": [["Ca", "9d", 0.5, 0, 0.5], ["Zr", "9e", 0.5, 0, 0], ["W", "3a", 0, 0, 0], ["N", "6c", 0, 0, 0.2621], ["N", "18h", 0.1543, 0.8457, 0.0664]], "relaxed_in": "r²SCAN", "starting_structure": "a calculated one from the Alexandria database"}, "ground_state": {"method": "r²SCAN", "program": "dft", "energy_above_hull_meV_per_atom": 50, "band_gap_eV": 0.75, "band_gap_with_spin_orbit_eV": 0.72, "magnetic_order": "none"}, "run_times": {"this_property": ["HSE06 single point with band energies (15 atoms, 108 k-points, bands at 2 k-points): 28 s on 16 vCPUs (AMD EPYC).", "HSE06 single point (15 atoms, 25 k-points): 9 s on 16 vCPUs (AMD EPYC).", "HSE06+SOC single point (15 atoms, 25 k-points): 51 s on 16 vCPUs (AMD EPYC).", "Together these used 23 vCPU-minutes."]}}